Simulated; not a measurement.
{"material": "amorphous Ga₂O₃ on SiGe₃", "family": "amorphous insulators on silicon, germanium and other cubic channels", "design": {"channel": "SiGe3", "host": "Ga", "guest": null, "share": 0.3, "nitrogen": 0}, "what": "one periodic stack of amorphous Ga₂O₃ and SiGe₃(001), with two interfaces", "formula": "Ga58Ge64O103Si24", "method": "A stack is periodic, with two abrupt interfaces on SiGe₃(001), and has no native oxide, interlayer, hydrogen or fixed charge. The insulator has just enough extra anions to take the electrons of the faces' cut bonds. The channel is an unstrained, ordered cell of eight atoms, and not a random alloy. The insulator was melted and quenched between the faces by the learned potential PET-MAD, with every mass set to 25 u, under restraints that keep the channel whole, its back bonds free of anions, the anions apart and the film unpolarised. Then r²SCAN relaxed it for up to about eight steps at one k-point, with the channel's inner planes held, and lined up the two sides by the potentials at their atoms. The insulator's edges are medians over 6 cells of the glass alone, which PET-MAD quenched and r²SCAN relaxed. They are from PBE0 with 1/ε∞ of exact exchange, in one snapshot of PET-MAD's zero-point and 300 K vibrations. The channel's edges are HSE06's at r²SCAN's lattice, with the valence edge raised as spin–orbit coupling raises r²SCAN's. The code is our DFT code, but for the channel's lattice and spin–orbit shift and the glass's ε∞, which are VASP's.", "check_against_measurements": {"summary": "This method failed its check, against internal photoemission from one group on 12 channels and photoemission from seven groups on silicon. Between channels, a change in the insulator's conduction edge over the channel's valence edge was 0.68 eV off (root mean square), where 0.5 was allowed and predicting no change gives 0.70. A change of insulator was 0.69 eV off for electrons, against 0.64, and 0.87 for holes, against 0.92. Without silica, both were about twice as far off as predicting no change. Against internal photoemission, the conduction edges of insulators other than silica lay 0.5 eV too low on silicon, on average, and 0.5 eV too high on germanium. Barriers for holes were 0.7 eV too high on average, and Al₂O₃'s and HfO₂'s on silicon 0.9 to 2.3 eV too high. Nine of the alloy channels weren't compared, SiGe among them. The channel's gap, which the barrier for electrons subtracts, is unchecked, as are the density, the permittivity and the bonds.", "properties": {}}, "caveats": ["The potential feels no long-range field, and it sets where the ions near the interface end up, and so the interface's dipole. Melting eight pairs again in r²SCAN moved their mean barriers by up to 0.7 eV, and the standard errors leave that out.", "A stack has a gap if r²SCAN gives it over 0.3 eV at its one k-point. The others are averaged in, and the mean is unsound if they are the majority.", "By our own rule, a cell is partly crystallised if its cations' strongest Bragg peak is over half a perfect crystal's. Glassy ones have 0.15 to 0.4 of it, and some lie between.", "The hybrid's gaps of these glasses can miss those of real films by about 2 eV either way. Silica's is 9.9 eV against a measured 8.9 (Afanas'ev and Stesmans, 2000)."], "this_stack": {"electron_barrier_ev": 0.068, "hole_barrier_ev": 3.8, "r2scan_gap_at_one_k_point_ev": 0.832}, "mean_of_all_stacks": {"electron_barrier_ev": -0.103, "hole_barrier_ev": 3.971, "percent_with_a_gap": 50.0}, "partly_crystallised": false, "strongest_bragg_peak_of_the_cations": 0.145, "mean_atom_of_the_channel_faces": {"bonds_to_insulator_anions": 2.0, "bonds_to_insulator_cations": 0.062, "bonds_along_the_face": 0.0, "share_with_under_four_bonds": 0.0}, "largest_force_left_ev_angstrom": 0.16, "quench_ps": 15.0, "structure_from_learned_potential": {"lattice_angstrom": [[11.229, 0.0, 0.0], [0.0, 11.229, 0.0], [0.0, 0.0, 31.527]], "sites_fractional": [["Ge", 0.0081, 0.0168, 0.4452], ["Ge", 0.2187, 0.2373, 0.4532], ["Ge", 0.988, 0.5284, 0.4499], ["Ge", 0.2275, 0.7187, 0.4503], ["Ge", 0.5151, 0.0306, 0.4452], ["Ge", 0.7333, 0.2318, 0.4373], ["Ge", 0.5131, 0.5082, 0.4382], ["Ge", 0.6884, 0.738, 0.457], ["Ge", 0.3604, 0.1284, 0.4038], ["Ge", 0.3671, 0.6242, 0.3995], ["Ge", 0.8751, 0.1201, 0.3961], ["Ge", 0.8537, 0.6437, 0.4026], ["Si", 0.1104, 0.3807, 0.4069], ["Si", 0.1303, 0.8749, 0.4048], ["Si", 0.6232, 0.3713, 0.3954], ["Si", 0.6195, 0.8804, 0.4029], ["Si", 0.2478, 0.9961, 0.3587], ["Si", 0.2422, 0.4935, 0.3587], ["Si", 0.748, 0.992, 0.3567], ["Si", 0.7519, 0.5009, 0.3567], ["Ge", 0.0022, 0.2547, 0.3571], ["Ge", 0.0014, 0.7519, 0.3589], ["Ge", 0.4923, 0.2467, 0.3564], ["Ge", 0.4982, 0.7528, 0.3576], ["Ge", 0.1264, 0.1236, 0.3117], ["Ge", 0.3736, 0.3764, 0.3117], ["Ge", 0.1264, 0.6236, 0.3117], ["Ge", 0.3736, 0.8764, 0.3117], ["Ge", 0.6264, 0.1236, 0.3117], ["Ge", 0.8736, 0.3764, 0.3117], ["Ge", 0.6264, 0.6236, 0.3117], ["Ge", 0.8736, 0.8764, 0.3117], ["Ge", 0.0014, 0.9986, 0.2661], ["Ge", 0.2486, 0.2514, 0.2661], ["Ge", 0.0014, 0.4986, 0.2661], ["Ge", 0.2486, 0.7514, 0.2661], ["Ge", 0.5014, 0.9986, 0.2661], ["Ge", 0.7486, 0.2514, 0.2661], ["Ge", 0.5014, 0.4986, 0.2661], ["Ge", 0.7486, 0.7514, 0.2661], ["Ge", 0.3736, 0.1236, 0.2216], ["Ge", 0.3736, 0.6236, 0.2216], ["Ge", 0.8736, 0.1236, 0.2216], ["Ge", 0.8736, 0.6236, 0.2216], ["Si", 0.1264, 0.3764, 0.2216], ["Si", 0.1264, 0.8764, 0.2216], ["Si", 0.6264, 0.3764, 0.2216], ["Si", 0.6264, 0.8764, 0.2216], ["Si", 0.2486, 0.9986, 0.1781], ["Si", 0.2486, 0.4986, 0.1781], ["Si", 0.7486, 0.9986, 0.1781], ["Si", 0.7486, 0.4986, 0.1781], ["Ge", 0.0014, 0.2514, 0.1781], ["Ge", 0.0014, 0.7514, 0.1781], ["Ge", 0.5014, 0.2514, 0.1781], ["Ge", 0.5014, 0.7514, 0.1781], ["Ge", 0.1264, 0.1236, 0.1336], ["Ge", 0.3736, 0.3764, 0.1336], ["Ge", 0.1264, 0.6236, 0.1336], ["Ge", 0.3736, 0.8764, 0.1336], ["Ge", 0.6264, 0.1236, 0.1336], ["Ge", 0.8736, 0.3764, 0.1336], ["Ge", 0.6264, 0.6236, 0.1336], ["Ge", 0.8736, 0.8764, 0.1336], ["Ge", 0.9992, 0.0059, 0.0882], ["Ge", 0.252, 0.2509, 0.0888], ["Ge", 0.001, 0.5005, 0.0868], ["Ge", 0.2486, 0.7554, 0.0859], ["Ge", 0.5002, 0.0027, 0.0862], ["Ge", 0.748, 0.2557, 0.0846], ["Ge", 0.4996, 0.5025, 0.0848], ["Ge", 0.7513, 0.7513, 0.0893], ["Ge", 0.3743, 0.1313, 0.0413], ["Ge", 0.3751, 0.6368, 0.0387], ["Ge", 0.8813, 0.1329, 0.0404], ["Ge", 0.8758, 0.6298, 0.0433], ["Si", 0.1408, 0.3854, 0.0455], ["Si", 0.1297, 0.8926, 0.0444], ["Si", 0.6292, 0.3833, 0.038], ["Si", 0.6403, 0.8855, 0.046], ["Si", 0.2323, 0.0282, 0.9983], ["Si", 0.2726, 0.4859, 0.9982], ["Si", 0.7811, 0.9809, 0.0006], ["Si", 0.731, 0.5373, 0.9982], ["Ge", 0.0361, 0.2519, 0.9987], ["Ge", 0.9932, 0.7764, 0.0023], ["Ge", 0.4817, 0.2721, 0.9931], ["Ge", 0.5318, 0.7551, 0.9995], ["O", 0.8543, 0.6011, 0.5798], ["O", 0.6573, 0.092, 0.6294], ["O", 0.5267, 0.8272, 0.9502], ["O", 0.9337, 0.5117, 0.504], ["O", 0.2502, 0.6017, 0.6414], ["Ga", 0.47, 0.3699, 0.8102], ["O", 0.9793, 0.8091, 0.7352], ["O", 0.1344, 0.1258, 0.978], ["Ga", 0.5188, 0.5949, 0.5265], ["O", 0.9818, 0.9805, 0.816], ["O", 0.4591, 0.5145, 0.6599], ["O", 0.8436, 0.3705, 0.5687], ["O", 0.8593, 0.7468, 0.8165], ["Ga", 0.6428, 0.502, 0.6711], ["Ga", 0.0933, 0.6901, 0.7412], ["Ga", 0.7018, 0.2608, 0.8457], ["O", 0.6815, 0.3773, 0.6346], ["Ga", 0.6602, 0.3881, 0.576], ["O", 0.2388, 0.759, 0.7261], ["Ga", 0.0827, 0.1576, 0.5389], ["O", 0.1096, 0.6668, 0.7989], ["O", 0.4588, 0.979, 0.4937], ["Ga", 0.7306, 0.113, 0.7604], ["O", 0.4292, 0.9918, 0.8779], ["Ga", 0.7124, 0.5954, 0.8098], ["O", 0.3635, 0.0556, 0.7277], ["Ga", 0.9046, 0.3809, 0.6742], ["O", 0.303, 0.9673, 0.9609], ["O", 0.6908, 0.1045, 0.8672], ["O", 0.7978, 0.5001, 0.9553], ["O", 0.8886, 0.235, 0.8289], ["Ga", 0.0837, 0.597, 0.6406], ["Ga", 0.3084, 0.8036, 0.7784], ["O", 0.9208, 0.1169, 0.5434], ["O", 0.2854, 0.2749, 0.5019], ["O", 0.0854, 0.5984, 0.5782], ["O", 0.8203, 0.4798, 0.7948], ["O", 0.4508, 0.8319, 0.7512], ["Ga", 0.7929, 0.0509, 0.9098], ["Ga", 0.3437, 0.6486, 0.6867], ["O", 0.8023, 0.4753, 0.7032], ["Ga", 0.1541, 0.3167, 0.6473], ["O", 0.9367, 0.8703, 0.5729], ["O", 0.3795, 0.3946, 0.9878], ["O", 0.0949, 0.9052, 0.6448], ["O", 0.1719, 0.0455, 0.5694], ["Ga", 0.9605, 0.1421, 0.6942], ["O", 0.0832, 0.3338, 0.8631], ["Ga", 0.7432, 0.8002, 0.859], ["Ga", 0.1645, 0.7079, 0.914], ["Ga", 0.4054, 0.2537, 0.8932], ["O", 0.6343, 0.1581, 0.7156], ["O", 0.6139, 0.8628, 0.8321], ["Ga", 0.7303, 0.4034, 0.7522], ["Ga", 0.8008, 0.5955, 0.5251], ["O", 0.2535, 0.9469, 0.8005], ["O", 0.5618, 0.059, 0.7873], ["O", 0.8336, 0.8997, 0.8893], ["O", 0.4992, 0.2281, 0.9401], ["Ga", 0.394, 0.5188, 0.6057], ["O", 0.777, 0.3761, 0.8767], ["O", 0.8785, 0.882, 0.9855], ["O", 0.441, 0.1142, 0.5804], ["O", 0.6275, 0.1341, 0.4614], ["O", 0.9514, 0.7089, 0.6522], ["O", 0.6884, 0.9764, 0.5396], ["Ga", 0.1806, 0.0346, 0.6634], ["O", 0.1591, 0.4329, 0.7869], ["Ga", 0.7867, 0.5265, 0.8998], ["O", 0.4821, 0.6459, 0.5814], ["O", 0.5996, 0.9253, 0.7016], ["O", 0.2335, 0.8232, 0.5797], ["Ga", 0.5651, 0.0153, 0.8447], ["Ga", 0.3422, 0.9657, 0.5886], ["O", 0.0196, 0.3145, 0.7109], ["Ga", 0.8564, 0.9568, 0.5336], ["O", 0.3567, 0.6714, 0.8085], ["O", 0.7208, 0.0477, 0.9607], ["O", 0.118, 0.6105, 0.4636], ["O", 0.8936, 0.1284, 0.7491], ["O", 0.4206, 0.2977, 0.7593], ["O", 0.0354, 0.3115, 0.9451], ["O", 0.3312, 0.4209, 0.8377], ["O", 0.0834, 0.3268, 0.5477], ["O", 0.0583, 0.7941, 0.8754], ["O", 0.6301, 0.6341, 0.9864], ["O", 0.0821, 0.5632, 0.706], ["Ga", 0.2368, 0.5584, 0.8222], ["O", 0.7079, 0.8406, 0.6191], ["Ga", 0.61, 0.8669, 0.7654], ["Ga", 0.2853, 0.0296, 0.8513], ["Ga", 0.4846, 0.6205, 0.7724], ["O", 0.4859, 0.3857, 0.5827], ["O", 0.919, 0.9397, 0.4805], ["Ga", 0.1569, 0.4233, 0.9108], ["O", 0.2522, 0.3635, 0.6932], ["O", 0.6667, 0.2316, 0.5525], ["O", 0.1527, 0.0397, 0.8836], ["O", 0.9324, 0.5427, 0.8695], ["O", 0.2988, 0.524, 0.5557], ["O", 0.636, 0.6954, 0.7698], ["Ga", 0.0891, 0.9031, 0.5851], ["Ga", 0.22, 0.061, 0.7577], ["O", 0.8225, 0.2918, 0.4773], ["O", 0.4384, 0.7709, 0.6642], ["O", 0.5351, 0.2886, 0.8551], ["O", 0.108, 0.0373, 0.7168], ["Ga", 0.6607, 0.231, 0.6629], ["O", 0.9525, 0.0887, 0.9065], ["Ga", 0.3946, 0.8806, 0.9244], ["O", 0.6912, 0.2665, 0.7855], ["O", 0.3814, 0.5518, 0.7338], ["Ga", 0.1343, 0.4186, 0.7303], ["O", 0.5604, 0.7416, 0.4994], ["O", 0.1413, 0.1788, 0.7888], ["Ga", 0.5492, 0.8831, 0.5273], ["O", 0.4896, 0.8847, 0.582], ["O", 0.2513, 0.2816, 0.9147], ["Ga", 0.4231, 0.2544, 0.6115], ["O", 0.1631, 0.5694, 0.8764], ["O", 0.591, 0.4283, 0.7206], ["Ga", 0.4328, 0.9165, 0.6947], ["Ga", 0.4237, 0.3937, 0.7043], ["Ga", 0.9244, 0.3885, 0.8442], ["O", 0.8355, 0.2319, 0.6693], ["O", 0.5658, 0.5021, 0.8031], ["Ga", 0.9777, 0.4676, 0.5656], ["Ga", 0.21, 0.3026, 0.8232], ["Ga", 0.607, 0.0906, 0.5732], ["O", 0.4474, 0.4962, 0.4884], ["O", 0.0871, 0.1658, 0.6487], ["O", 0.8685, 0.9848, 0.6772], ["O", 0.792, 0.74, 0.4991], ["O", 0.0579, 0.7197, 0.957], ["O", 0.2043, 0.5233, 0.9552], ["Ga", 0.8997, 0.8766, 0.7807], ["O", 0.2687, 0.3158, 0.604], ["O", 0.6611, 0.5136, 0.5367], ["Ga", 0.2442, 0.372, 0.546], ["O", 0.275, 0.7421, 0.5023], ["O", 0.7573, 0.9451, 0.7675], ["O", 0.3045, 0.77, 0.9003], ["Ga", 0.0041, 0.9496, 0.8758], ["O", 0.1051, 0.1286, 0.4768], ["Ga", 0.8111, 0.7064, 0.6198], ["Ga", 0.9706, 0.858, 0.6781], ["Ga", 0.823, 0.2462, 0.5324], ["Ga", 0.9821, 0.1398, 0.7978], ["Ga", 0.9984, 0.6734, 0.8428], ["Ga", 0.5532, 0.7537, 0.6205], ["Ga", 0.1021, 0.1785, 0.9138], ["Ga", 0.7113, 0.9616, 0.66], ["O", 0.0253, 0.4312, 0.6342], ["O", 0.4776, 0.259, 0.6669], ["O", 0.7022, 0.6402, 0.8682], ["O", 0.6705, 0.6419, 0.6449], ["O", 0.3268, 0.1866, 0.8417], ["O", 0.6518, 0.5855, 0.4479], ["Ga", 0.2176, 0.6735, 0.5517], ["O", 0.3325, 0.9925, 0.6486], ["Ga", 0.4883, 0.154, 0.7443]]}, "structure_after_r2scan": {"lattice_angstrom": [[11.229, 0.0, 0.0], [0.0, 11.229, 0.0], [0.0, 0.0, 31.527]], "sites_fractional": [["Ge", 0.0063, 0.0098, 0.4417], ["Ge", 0.2166, 0.2262, 0.4526], ["Ge", 0.9906, 0.52, 0.4479], ["Ge", 0.2281, 0.7105, 0.4514], ["Ge", 0.5142, 0.0224, 0.4462], ["Ge", 0.7314, 0.2263, 0.4379], ["Ge", 0.5272, 0.5152, 0.4391], ["Ge", 0.7367, 0.7389, 0.4425], ["Ge", 0.3634, 0.1243, 0.404], ["Ge", 0.3734, 0.6227, 0.4007], ["Ge", 0.8726, 0.1187, 0.3954], ["Ge", 0.8733, 0.6313, 0.397], ["Si", 0.1124, 0.3731, 0.4073], ["Si", 0.1351, 0.8712, 0.4053], ["Si", 0.6264, 0.3716, 0.3974], ["Si", 0.6195, 0.8789, 0.4024], ["Si", 0.249, 0.9952, 0.3581], ["Si", 0.2446, 0.4933, 0.3592], ["Si", 0.7459, 0.9916, 0.3557], ["Si", 0.7498, 0.4983, 0.3556], ["Ge", 0.0013, 0.2528, 0.3565], ["Ge", 0.0078, 0.7567, 0.3568], ["Ge", 0.4944, 0.2488, 0.3568], ["Ge", 0.4981, 0.753, 0.3569], ["Ge", 0.1264, 0.1236, 0.3117], ["Ge", 0.3736, 0.3764, 0.3117], ["Ge", 0.1264, 0.6236, 0.3117], ["Ge", 0.3736, 0.8764, 0.3117], ["Ge", 0.6264, 0.1236, 0.3117], ["Ge", 0.8736, 0.3764, 0.3117], ["Ge", 0.6264, 0.6236, 0.3117], ["Ge", 0.8736, 0.8764, 0.3117], ["Ge", 0.0014, 0.9986, 0.2661], ["Ge", 0.2486, 0.2514, 0.2661], ["Ge", 0.0014, 0.4986, 0.2661], ["Ge", 0.2486, 0.7514, 0.2661], ["Ge", 0.5014, 0.9986, 0.2661], ["Ge", 0.7486, 0.2514, 0.2661], ["Ge", 0.5014, 0.4986, 0.2661], ["Ge", 0.7486, 0.7514, 0.2661], ["Ge", 0.3736, 0.1236, 0.2216], ["Ge", 0.3736, 0.6236, 0.2216], ["Ge", 0.8736, 0.1236, 0.2216], ["Ge", 0.8736, 0.6236, 0.2216], ["Si", 0.1264, 0.3764, 0.2216], ["Si", 0.1264, 0.8764, 0.2216], ["Si", 0.6264, 0.3764, 0.2216], ["Si", 0.6264, 0.8764, 0.2216], ["Si", 0.2486, 0.9986, 0.1781], ["Si", 0.2486, 0.4986, 0.1781], ["Si", 0.7486, 0.9986, 0.1781], ["Si", 0.7486, 0.4986, 0.1781], ["Ge", 0.0014, 0.2514, 0.1781], ["Ge", 0.0014, 0.7514, 0.1781], ["Ge", 0.5014, 0.2514, 0.1781], ["Ge", 0.5014, 0.7514, 0.1781], ["Ge", 0.1264, 0.1236, 0.1336], ["Ge", 0.3736, 0.3764, 0.1336], ["Ge", 0.1264, 0.6236, 0.1336], ["Ge", 0.3736, 0.8764, 0.1336], ["Ge", 0.6264, 0.1236, 0.1336], ["Ge", 0.8736, 0.3764, 0.1336], ["Ge", 0.6264, 0.6236, 0.1336], ["Ge", 0.8736, 0.8764, 0.1336], ["Ge", 0.9993, 0.0039, 0.0887], ["Ge", 0.2547, 0.2466, 0.09], ["Ge", 0.0017, 0.4983, 0.0871], ["Ge", 0.2503, 0.7515, 0.0871], ["Ge", 0.502, 0.9993, 0.0865], ["Ge", 0.748, 0.2531, 0.0852], ["Ge", 0.4996, 0.4992, 0.0846], ["Ge", 0.7545, 0.747, 0.0882], ["Ge", 0.3732, 0.1255, 0.0415], ["Ge", 0.3688, 0.6275, 0.0385], ["Ge", 0.8751, 0.1244, 0.0407], ["Ge", 0.8795, 0.6241, 0.0402], ["Si", 0.1382, 0.3753, 0.0472], ["Si", 0.1284, 0.8847, 0.046], ["Si", 0.6271, 0.3764, 0.0375], ["Si", 0.6356, 0.8763, 0.0448], ["Si", 0.2295, 0.0186, 0.001], ["Si", 0.2679, 0.4712, 0.9997], ["Si", 0.7787, 0.9698, 0.0008], ["Si", 0.7282, 0.5296, 0.9981], ["Ge", 0.0313, 0.2401, 0.0018], ["Ge", 1.0, 0.7747, 0.0001], ["Ge", 0.4776, 0.2646, 0.9925], ["Ge", 0.5245, 0.7424, 0.9995], ["O", 0.8274, 0.6005, 0.5687], ["O", 0.6499, 0.0705, 0.6235], ["O", 0.5038, 0.7945, 0.9467], ["O", 0.9055, 0.5139, 0.4973], ["O", 0.2249, 0.5803, 0.6409], ["Ga", 0.4484, 0.3319, 0.8096], ["O", 0.9542, 0.7918, 0.7328], ["O", 0.1244, 0.1094, 0.9808], ["Ga", 0.485, 0.5774, 0.5281], ["O", 0.9512, 0.969, 0.8146], ["O", 0.4328, 0.4867, 0.6599], ["O", 0.8273, 0.359, 0.5686], ["O", 0.8311, 0.7422, 0.8142], ["Ga", 0.6145, 0.4726, 0.6696], ["Ga", 0.0675, 0.6738, 0.7403], ["Ga", 0.6969, 0.2475, 0.8427], ["O", 0.652, 0.3446, 0.6337], ["Ga", 0.64, 0.3702, 0.574], ["O", 0.2142, 0.7406, 0.7245], ["Ga", 0.0632, 0.1386, 0.5355], ["O", 0.0845, 0.6489, 0.7979], ["O", 0.454, 0.9687, 0.4941], ["Ga", 0.6985, 0.0921, 0.7564], ["O", 0.4217, 0.0093, 0.8825], ["Ga", 0.6749, 0.573, 0.8119], ["O", 0.3345, 0.0384, 0.7247], ["Ga", 0.8971, 0.3621, 0.676], ["O", 0.3007, 0.9637, 0.9621], ["O", 0.6892, 0.0918, 0.8638], ["O", 0.7917, 0.4928, 0.9539], ["O", 0.8766, 0.2326, 0.8268], ["Ga", 0.06, 0.5739, 0.6381], ["Ga", 0.286, 0.7831, 0.7766], ["O", 0.9044, 0.095, 0.5404], ["O", 0.2802, 0.2617, 0.5018], ["O", 0.0631, 0.5756, 0.5758], ["O", 0.7884, 0.4735, 0.7921], ["O", 0.4258, 0.8221, 0.7495], ["Ga", 0.7735, 0.0362, 0.9103], ["Ga", 0.3159, 0.6298, 0.6862], ["O", 0.7744, 0.4387, 0.6998], ["Ga", 0.1437, 0.3012, 0.6473], ["O", 0.9179, 0.8525, 0.57], ["O", 0.3794, 0.3893, 0.9861], ["O", 0.068, 0.891, 0.6445], ["O", 0.1541, 0.0287, 0.5677], ["Ga", 0.9578, 0.1281, 0.6979], ["O", 0.0701, 0.3275, 0.8668], ["Ga", 0.7165, 0.793, 0.8573], ["Ga", 0.155, 0.7164, 0.9042], ["Ga", 0.3876, 0.2003, 0.8938], ["O", 0.626, 0.1619, 0.7098], ["O", 0.5852, 0.867, 0.8347], ["Ga", 0.7055, 0.3874, 0.7512], ["Ga", 0.7531, 0.5963, 0.5152], ["O", 0.2324, 0.9246, 0.8005], ["O", 0.5416, 0.0444, 0.7813], ["O", 0.8117, 0.8844, 0.8895], ["O", 0.4891, 0.214, 0.9397], ["Ga", 0.3659, 0.4895, 0.6058], ["O", 0.759, 0.3686, 0.8751], ["O", 0.8805, 0.877, 0.9838], ["O", 0.4246, 0.0938, 0.5815], ["O", 0.6254, 0.1275, 0.4616], ["O", 0.9257, 0.6827, 0.6487], ["O", 0.6709, 0.9548, 0.5377], ["Ga", 0.1638, 0.0102, 0.6663], ["O", 0.1286, 0.4144, 0.7902], ["Ga", 0.77, 0.5184, 0.899], ["O", 0.448, 0.6207, 0.5838], ["O", 0.5657, 0.932, 0.6955], ["O", 0.207, 0.8035, 0.5795], ["Ga", 0.5454, 0.0336, 0.8413], ["Ga", 0.3206, 0.9434, 0.5871], ["O", 0.9909, 0.2944, 0.7189], ["Ga", 0.8353, 0.9188, 0.5264], ["O", 0.3307, 0.6502, 0.8071], ["O", 0.7071, 0.0313, 0.9618], ["O", 0.1127, 0.6072, 0.4664], ["O", 0.8665, 0.1017, 0.7476], ["O", 0.404, 0.275, 0.7563], ["O", 0.0245, 0.292, 0.9476], ["O", 0.3111, 0.393, 0.8352], ["O", 0.0635, 0.307, 0.5435], ["O", 0.0317, 0.7826, 0.8714], ["O", 0.6273, 0.6263, 0.986], ["O", 0.0538, 0.544, 0.7071], ["Ga", 0.2147, 0.5352, 0.8225], ["O", 0.6792, 0.81, 0.6176], ["Ga", 0.5749, 0.8567, 0.7722], ["Ga", 0.2626, 0.9844, 0.8558], ["Ga", 0.4576, 0.5875, 0.7729], ["O", 0.467, 0.3617, 0.5835], ["O", 0.9187, 0.9285, 0.4762], ["Ga", 0.1523, 0.4025, 0.9142], ["O", 0.2235, 0.3511, 0.6959], ["O", 0.653, 0.2151, 0.551], ["O", 0.1266, 0.0209, 0.8846], ["O", 0.9163, 0.5358, 0.8678], ["O", 0.2777, 0.504, 0.5532], ["O", 0.5962, 0.6807, 0.7761], ["Ga", 0.0661, 0.8908, 0.5843], ["Ga", 0.2028, 0.0462, 0.7604], ["O", 0.8171, 0.2829, 0.4793], ["O", 0.4207, 0.7441, 0.6656], ["O", 0.5167, 0.2344, 0.8502], ["O", 0.0869, 0.0174, 0.7193], ["Ga", 0.6866, 0.1993, 0.6565], ["O", 0.9307, 0.0783, 0.9066], ["Ga", 0.3891, 0.8824, 0.9241], ["O", 0.6757, 0.2491, 0.7836], ["O", 0.3477, 0.5336, 0.7338], ["Ga", 0.1074, 0.4029, 0.7333], ["O", 0.5499, 0.7129, 0.507], ["O", 0.1163, 0.1645, 0.7879], ["Ga", 0.5321, 0.8581, 0.5266], ["O", 0.4655, 0.8625, 0.5815], ["O", 0.2378, 0.2529, 0.9156], ["Ga", 0.4063, 0.2317, 0.6131], ["O", 0.1675, 0.5617, 0.8791], ["O", 0.5629, 0.4337, 0.724], ["Ga", 0.4082, 0.8942, 0.6928], ["Ga", 0.3926, 0.3806, 0.7063], ["Ga", 0.9173, 0.3775, 0.8477], ["O", 0.8482, 0.2077, 0.6623], ["O", 0.5334, 0.4751, 0.8078], ["Ga", 0.9426, 0.471, 0.5551], ["Ga", 0.1881, 0.2775, 0.8257], ["Ga", 0.589, 0.0729, 0.568], ["O", 0.4404, 0.483, 0.4838], ["O", 0.0842, 0.1499, 0.6529], ["O", 0.8362, 0.9544, 0.6755], ["O", 0.7817, 0.7551, 0.4968], ["O", 0.0885, 0.7383, 0.9561], ["O", 0.1885, 0.5003, 0.9585], ["Ga", 0.8722, 0.8674, 0.7765], ["O", 0.2542, 0.3059, 0.6039], ["O", 0.6331, 0.4968, 0.537], ["Ga", 0.2212, 0.3522, 0.5447], ["O", 0.2765, 0.725, 0.5042], ["O", 0.7256, 0.9218, 0.7621], ["O", 0.2777, 0.821, 0.8868], ["Ga", 0.9774, 0.9399, 0.8742], ["O", 0.1, 0.1181, 0.4745], ["Ga", 0.7843, 0.678, 0.6159], ["Ga", 0.9411, 0.8336, 0.6747], ["Ga", 0.8121, 0.2284, 0.5332], ["Ga", 0.9568, 0.1268, 0.7953], ["Ga", 0.966, 0.6672, 0.8377], ["Ga", 0.526, 0.7275, 0.6191], ["Ga", 0.0874, 0.1546, 0.9183], ["Ga", 0.684, 0.9358, 0.6556], ["O", 0.0146, 0.4094, 0.6377], ["O", 0.4265, 0.2334, 0.6718], ["O", 0.6823, 0.6306, 0.8683], ["O", 0.6476, 0.6058, 0.6397], ["O", 0.2951, 0.1524, 0.8417], ["O", 0.6702, 0.59, 0.4539], ["Ga", 0.1985, 0.656, 0.5501], ["O", 0.3094, 0.9634, 0.6473], ["Ga", 0.4625, 0.1454, 0.724]]}, "definitions": "The barrier for holes is the channel's valence edge less the insulator's, and that for electrons is the insulator's conduction edge less the channel's. By our own rule, the glass's valence edge passes over one filled level for every 20 anions, which in oxides usually puts it 0.2 to 0.7 eV under the highest, and with nitrogen can put it further. Its conduction edge passes over up to as many empty levels that are spread over fewer than ten atoms.", "run_times": ["r²SCAN and HSE06 on the channel's crystal in our DFT code (8 atoms): 227 s on 16 vCPUs (AMD EPYC).", "melt, quench and vibrations of the glass with PET-MAD, 6 runs (125 atoms): 2,142 to 2,286 s each on 4 vCPUs (AMD EPYC).", "r²SCAN relaxation of the glass in our DFT code, 6 runs (125 atoms): 135 to 645 s each on 16 vCPUs (AMD EPYC, Intel Xeon).", "levels of the glass in our DFT code, once with HSE06 and twice with dielectric-dependent PBE0, 6 runs (125 atoms): 434 to 827 s each on 16 vCPUs (AMD EPYC).", "melt and quench of the insulator on the channel with PET-MAD, 10 runs (249 atoms): 678 to 1,497 s each on 16 vCPUs (AMD EPYC, Intel Xeon).", "r²SCAN relaxation of the stack in our DFT code, 10 runs (249 atoms): 292 to 657 s each on 16 vCPUs (AMD EPYC, Intel Xeon)."]}